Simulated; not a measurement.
{"material": "CaAu₅ on diamond(001)", "family": "contacts to diamond", "design": {"semiconductor": "diamond", "face": "(001)", "contact": "CaAu5", "termination": null}, "name": "CaAu₅ on diamond(001)", "semiconductor": "diamond", "semiconductor_face": "(001)", "contact": "CaAu5", "contact_structure": "relaxed from COD 1510549", "contact_space_group": "F-43m", "spin": "none, so any magnetic order is left out", "terminating_element": null, "segregated_element": null, "method": "Periodic cells of alternating semiconductor and contact, each with two interfaces and its own orientation of the contact, which takes the strain. The learned potential PET-MAD chose each cell's endings and arrangement. Our DFT code then relaxed all but the semiconductor's middle in r²SCAN (PAW, 480 eV). A barrier joins r²SCAN's Fermi level to the bulk's HSE06 band edges through the electrostatic potential in that middle, with spin–orbit coupling in the valence edge. It and the interface energy are means of the cell's two interfaces. The interface energy is against the bulk semiconductor and the strained contact, whose strain energy is the learned potential's, at the chemical potentials given, which are in the middle of any range that is left free, and against the pure element for any added atoms. That with no reservoir has each cell at the potentials that favour it least, of those that the two crystals allow. A relaxation has settled once its forces are under 0.12 eV/Å and the next step promises under 0.03 eV, or once they are under 0.35 eV/Å and two steps have gained under 0.03 eV.", "check_against_measurements": {"summary": "This method failed its comparison with measurements on such contacts. Against published hole barriers of 38 contacts on bare or terminated diamond, it was 0.62 eV off (root mean square), and 0.31 eV too high on average. The difference between two contacts or terminations was 0.66 eV off, which ties with the 0.67 eV of predicting none. Compounds and interface energies are unchecked. That comparison came before terminated faces were made to keep their order, and a rerun of most of those cases was no better. The calculated gap is 5.30 eV, against a measured 5.47 (as quoted by Baumann and Nemanich, Journal of Applied Physics 83, 2072, 1998). So these values are this method's, and aren't known to be a real contact's.", "properties": {}}, "notes": ["with one cell, the barrier is that of the arrangement found, and another search could give a different one", "every interface is clean and at 0 K; the search lets the outer 3 to 4 Å of each crystal mix, which for a reactive metal can take up most or all of the contact, as that may be only 11 Å thick", "the search is short and can miss the lowest arrangement, and the barriers have no image lowering or band bending", "the k-mesh is shifted to leave out the zone's centre, so states at a band's very edge aren't sampled; a negative barrier means that the Fermi level lies in the band, and its size is rough", "VASP supplied the band edges' small steps from the k-mesh to the true extrema, and the spin–orbit shift"], "electron_barrier_eV": 3.99, "hole_barrier_eV": 1.31, "hse06_band_gap_eV": 5.3, "interface_energy_J_per_m2": 4.52, "interface_energy_with_no_reservoir_J_per_m2": 4.86, "values_are": "means over the cells", "cells_without_a_result": 0, "barrier_standard_error_eV": 0.14, "barrier_standard_error_is": "from the 0.14 eV by which such a contact's cells usually scatter", "chemical_potentials_against_the_elements_eV": {"C": 0.0, "Ca": -1.34, "Au": -0.27}, "cells": [{"contact_face": "(100)", "contact_strains_percent": [2.1, 2.1], "area_angstrom2": 31.7, "formula": "C93Au15Ca4", "electron_barrier_eV": 3.99, "hole_barrier_eV": 1.31, "interface_energy_J_per_m2": 4.52, "k_mesh": [6, 6, 1], "largest_force_eV_per_angstrom": 0.328, "relaxation_settled": true, "thickest_mixed_layer_angstrom": 0.0, "contact_atoms": 19, "contact_atoms_over_3.6_angstrom_from_the_semiconductors": 13, "structure_from_the_learned_potential": {"lattice_angstrom": [[2.518, 5.035, 0.0], [-5.035, 2.518, 0.0], [1.881, -1.971, 29.904]], "species": ["Au", "Au", "Au", "Au", "Au", "Ca", "C", "C", "C", "C", "C", "C", "C", "C", "C", "C", "C", "C", "C", "C", "C", "C", "C", "C", "C", "C", "C", "C", "C", "C", "C", "C", "C", "C", "C", "C", "C", "C", "C", "C", "C", "C", "C", "C", "C", "C", "C", "C", "C", "C", "C", "C", "C", "C", "C", "C", "C", "C", "C", "C", "C", "C", "C", "C", "C", "C", "C", "C", "C", "C", "C", "C", "C", "C", "C", "C", "C", "C", "C", "C", "C", "C", "C", "C", "C", "C", "C", "C", "C", "C", "C", "C", "C", "C", "C", "C", "C", "C", "C", "Ca", "Au", "Au", "Au", "Au", "Au", "Ca", "Au", "Au", "Au", "Au", "Au", "Ca"], "cartesian_positions_angstrom": [[-0.654, 0.705, -12.097], [0.704, 3.098, -12.082], [-1.122, 6.085, -11.329], [-3.829, 3.738, -10.018], [-1.365, 2.403, -10.009], [1.176, 4.398, -9.327], [-1.249, 2.99, -7.929], [-3.793, 4.572, -7.909], [-3.811, 3.039, -7.827], [-1.215, 4.533, -7.808], [-2.509, 2.603, -7.148], [-2.523, 4.968, -7.164], [-0.006, 2.516, -7.13], [-4.982, 2.583, -7.107], [-0.123, 4.964, -7.051], [-2.503, 6.305, -6.315], [-2.537, 1.256, -6.311], [-0.094, 1.266, -6.218], [0.096, 3.751, -6.207], [-2.512, 3.776, -6.138], [-1.26, 6.296, -5.369], [-1.298, 1.26, -5.352], [1.294, 3.774, -5.34], [-1.244, 3.762, -5.305], [-3.788, 3.793, -5.313], [-1.252, 5.035, -4.446], [-3.788, 2.521, -4.454], [1.264, 5.04, -4.454], [-3.769, 5.038, -4.438], [-1.267, 2.507, -4.44], [0.0, 5.036, -3.561], [-2.518, 2.518, -3.561], [-2.518, 5.036, -3.561], [0.0, 0.0, -3.561], [0.0, 2.518, -3.561], [0.0, 6.294, -2.67], [-2.518, 3.777, -2.67], [-2.518, 6.294, -2.67], [0.0, 1.259, -2.67], [0.0, 3.777, -2.67], [1.259, 3.777, -1.78], [-1.259, 1.259, -1.78], [-1.259, 3.777, -1.78], [-1.259, 6.294, -1.78], [-3.777, 3.777, -1.78], [1.259, 5.036, -0.89], [-1.259, 2.518, -0.89], [-1.259, 5.036, -0.89], [-3.777, 2.518, -0.89], [1.259, 2.518, -0.89], [-2.518, 5.036, 0.0], [0.0, 0.0, 0.0], [0.0, 2.518, 0.0], [0.0, 5.036, 0.0], [-2.518, 2.518, 0.0], [-2.518, 6.294, 0.89], [0.0, 1.259, 0.89], [0.0, 3.777, 0.89], [-2.518, 1.259, 0.89], [-2.518, 3.777, 0.89], [-1.259, 3.777, 1.78], [-1.259, 6.294, 1.78], [-3.777, 3.777, 1.78], [1.259, 3.777, 1.78], [-1.259, 1.259, 1.78], [-1.259, 5.036, 2.67], [-3.777, 2.518, 2.67], [1.259, 2.518, 2.67], [1.259, 5.036, 2.67], [-1.259, 2.518, 2.67], [0.0, 2.518, 3.561], [0.0, 5.036, 3.561], [-2.518, 2.518, 3.561], [-2.518, 5.036, 3.561], [0.0, 0.0, 3.561], [-2.526, 3.785, 4.436], [0.007, 6.284, 4.446], [-2.514, 6.304, 4.455], [-0.006, 1.259, 4.454], [-0.001, 3.767, 4.452], [-1.275, 3.762, 5.305], [-1.243, 6.306, 5.309], [-1.26, 1.223, 5.352], [-3.78, 3.817, 5.35], [1.261, 3.774, 5.378], [-1.261, 5.032, 6.142], [-1.284, 2.427, 6.216], [-3.771, 2.606, 6.226], [1.261, 2.536, 6.32], [1.269, 5.021, 6.324], [-0.068, 2.64, 7.052], [-2.453, 7.49, 7.112], [-2.521, 2.517, 7.134], [-2.435, 5.028, 7.151], [-0.067, 5.041, 7.166], [-0.518, 3.733, 7.805], [-2.004, 6.323, 7.844], [-0.47, 6.308, 7.919], [-2.06, 3.765, 7.938], [-0.649, 1.344, 9.338], [-2.642, 3.884, 10.021], [-1.307, 6.348, 10.031], [1.048, 3.651, 11.335], [-1.939, 1.801, 12.092], [-4.329, 3.169, 12.108], [-1.786, 4.976, 13.046], [-0.017, 2.522, 13.975], [1.376, 4.995, 14.039], [-3.134, 2.486, 14.955], [-0.587, 4.425, 15.896], [-3.146, 5.553, 15.921], [-0.574, 1.29, 16.868]]}, "structure_relaxed_in_r2scan": {"lattice_angstrom": [[2.518, 5.035, 0.0], [-5.035, 2.518, 0.0], [1.84, -1.894, 29.744]], "species": ["Au", "Au", "Au", "Au", "Au", "Ca", "C", "C", "C", "C", "C", "C", "C", "C", "C", "C", "C", "C", "C", "C", "C", "C", "C", "C", "C", "C", "C", "C", "C", "C", "C", "C", "C", "C", "C", "C", "C", "C", "C", "C", "C", "C", "C", "C", "C", "C", "C", "C", "C", "C", "C", "C", "C", "C", "C", "C", "C", "C", "C", "C", "C", "C", "C", "C", "C", "C", "C", "C", "C", "C", "C", "C", "C", "C", "C", "C", "C", "C", "C", "C", "C", "C", "C", "C", "C", "C", "C", "C", "C", "C", "C", "C", "C", "C", "C", "C", "C", "C", "C", "Ca", "Au", "Au", "Au", "Au", "Au", "Ca", "Au", "Au", "Au", "Au", "Au", "Ca"], "cartesian_positions_angstrom": [[-0.669, 0.686, -12.08], [0.723, 3.084, -11.988], [-1.171, 6.123, -11.235], [-3.842, 3.694, -10.006], [-1.354, 2.379, -10.012], [1.219, 4.372, -9.328], [-1.247, 2.985, -7.952], [-3.784, 4.56, -7.916], [-3.808, 3.038, -7.816], [-1.21, 4.544, -7.798], [-2.51, 2.592, -7.164], [-2.512, 4.98, -7.178], [-0.009, 2.514, -7.138], [-4.981, 2.588, -7.111], [-0.123, 4.962, -7.045], [-2.495, 6.306, -6.319], [-2.539, 1.26, -6.308], [-0.091, 1.281, -6.216], [0.093, 3.742, -6.209], [-2.506, 3.778, -6.149], [-1.26, 6.301, -5.38], [-1.296, 1.261, -5.349], [1.3, 3.769, -5.351], [-1.239, 3.762, -5.303], [-3.794, 3.794, -5.318], [-1.25, 5.041, -4.456], [-3.786, 2.52, -4.457], [1.257, 5.033, -4.46], [-3.768, 5.039, -4.442], [-1.266, 2.511, -4.441], [0.0, 5.036, -3.561], [-2.518, 2.518, -3.561], [-2.518, 5.036, -3.561], [0.0, 0.0, -3.561], [0.0, 2.518, -3.561], [0.0, 6.294, -2.67], [-2.518, 3.777, -2.67], [-2.518, 6.294, -2.67], [0.0, 1.259, -2.67], [0.0, 3.777, -2.67], [1.259, 3.777, -1.78], [-1.259, 1.259, -1.78], [-1.259, 3.777, -1.78], [-1.259, 6.294, -1.78], [-3.777, 3.777, -1.78], [1.259, 5.036, -0.89], [-1.259, 2.518, -0.89], [-1.259, 5.036, -0.89], [-3.777, 2.518, -0.89], [1.259, 2.518, -0.89], [-2.518, 5.036, 0.0], [0.0, 0.0, 0.0], [0.0, 2.518, 0.0], [0.0, 5.036, 0.0], [-2.518, 2.518, 0.0], [-2.518, 6.294, 0.89], [0.0, 1.259, 0.89], [0.0, 3.777, 0.89], [-2.518, 1.259, 0.89], [-2.518, 3.777, 0.89], [-1.259, 3.777, 1.78], [-1.259, 6.294, 1.78], [-3.777, 3.777, 1.78], [1.259, 3.777, 1.78], [-1.259, 1.259, 1.78], [-1.259, 5.036, 2.67], [-3.777, 2.518, 2.67], [1.259, 2.518, 2.67], [1.259, 5.036, 2.67], [-1.259, 2.518, 2.67], [0.0, 2.518, 3.561], [0.0, 5.036, 3.561], [-2.518, 2.518, 3.561], [-2.518, 5.036, 3.561], [0.0, 0.0, 3.561], [-2.526, 3.782, 4.44], [0.006, 6.287, 4.443], [-2.51, 6.303, 4.458], [-0.0, 1.26, 4.459], [0.001, 3.768, 4.455], [-1.276, 3.755, 5.305], [-1.237, 6.309, 5.32], [-1.263, 1.211, 5.35], [-3.774, 3.823, 5.352], [1.265, 3.784, 5.373], [-1.254, 5.023, 6.152], [-1.292, 2.42, 6.208], [-3.752, 2.614, 6.212], [1.259, 2.55, 6.312], [1.274, 5.01, 6.324], [-0.077, 2.643, 7.054], [-2.439, 7.49, 7.105], [-2.52, 2.528, 7.134], [-2.441, 5.031, 7.165], [-0.053, 5.036, 7.183], [-0.493, 3.736, 7.802], [-1.998, 6.327, 7.816], [-0.467, 6.309, 7.92], [-2.05, 3.766, 7.952], [-0.673, 1.296, 9.348], [-2.656, 3.886, 10.008], [-1.336, 6.374, 10.011], [1.068, 3.658, 11.236], [-1.942, 1.847, 12.011], [-4.369, 3.177, 12.071], [-1.818, 5.014, 12.987], [-0.066, 2.524, 13.91], [1.296, 5.009, 13.943], [-3.081, 2.575, 14.88], [-0.669, 4.436, 15.79], [-3.213, 5.583, 15.839], [-0.623, 1.315, 16.763]]}}], "notes_on_the_results": {"notes": ["the search could add or remove atoms at the chemical potentials given, as if from a reservoir, and the interface energy includes what that gained; had the two crystals been their only source, with pure elements left over, the same cells would give 4.86 J/m², or less if those elements reacted in turn"]}, "run_times": ["structure search with the learned potential PET-MAD (112 atoms): 789 s on 16 vCPUs (AMD EPYC).", "r²SCAN relaxation in our DFT code (112 atoms): 130 s on 16 vCPUs (Intel Xeon).", "r²SCAN single point in our DFT code (112 atoms): 247 s on 16 vCPUs (Intel Xeon)."]}